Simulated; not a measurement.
{"fragment": "B", "formula": "B", "covered_by": "B*, 20 in the cell, or 11.2 a nm²", "face": "Rh(211)", "about": "Part of a network of reactions for the thermal atomic layer deposition of Rh on itself. The slab was cut from the crystal at rev-vdW-DF2's lattice (a = 3.811 Å), and is 8.4 Å thick, with its lowest 50% of atoms held. It has (111) terraces three atoms wide, between (100) steps. In rev-vdW-DF2's tests of this slab with Cl, CO and an adatom, a finer k-mesh than the energies' moved an energy of adsorption by up to 0.02 eV (1.3%), a wider cell (where the site was the same) by 0.006 eV (0.4%), and more held layers by 0.03 eV (1.7%), where the percentages are of those energies' mean size. The clean slab has no moment in rev-vdW-DF2, but r²SCAN+rVV10 has a magnetic state that is 2 meV an atom lower, which isn't used.", "method": "Plane-wave PAW DFT in our DFT code. rev-vdW-DF2 made the structures and vibrations, from starts that learned potentials proposed, and r²SCAN+rVV10, optB88-vdW and RPBE are single points on those structures. optB88-vdW is close kin to rev-vdW-DF2, so their agreement shows little. RPBE has no dispersion, so it binds large fragments too weakly, to the slab and to each other. A star marks what is adsorbed. Energies are electronic, with no zero-point energy unless they say so. PET-MAD ran with D3 dispersion. The slab is Rh120, with its lowest 60 atoms held, in a cell of 1.78 nm² by 22.5 Å, with a dipole correction. Its k-mesh is 2×2 shifted for structures and 2×2 shifted for energies, which are extrapolated from a Gaussian smearing of 0.2 eV. Each energy had a search for lower electronic states. rev-vdW-DF2's also tested for a magnet, and the other methods have spin only where it found one. In a bond or a structure the slab's atoms are marked (s) and the layer's (l), and z is from the slab's highest atom under the layer alone. Atoms count as bonded within 1.22 times the sum of their covalent radii plus 0.1 Å, and hollows of different stacking aren't told apart. Wavenumbers are with the slab held still, so by the reduced mass the stretch of a bond to one of its atoms is too low, by up to about half where that atom is much the lighter. The layer is held still too, so the stretch of a heavy atom's bond to one of its light atoms can be several times too low. The layer serves as the surface. Its atoms stay near their places in the lowest arrangement found in which all touch the slab, and none of the slab's moves by over about 1.8 Å. Each energy is taken against that layer alone. Whatever the equation names is added to the whole layer. Whether such a layer would form, or last at a process's temperature, isn't tested here.", "the_layer_alone_in_rev-vdW-DF2": {"copies_by_their_bonds": {"B to 5 Rh": 11, "B to 6 Rh": 6, "B to 7 Rh": 2, "B to 3 Rh": 1}, "contacts_of_bonding_length_between_copies": {"B–B": 2}, "copies_under_a_slab_atom": 9, "it_rebuilds_the_face": "It moves atoms of the slab by up to about 1.6 Å."}, "known_errors": ["Against 9 binding energies of H, O and small molecules on Ru, Rh and Ir, derived from measurements, the mean absolute error was 0.33 eV (29% of the mean size) in rev-vdW-DF2, 0.49 (43%) in r²SCAN+rVV10, 0.33 (29%) in optB88-vdW and 0.29 (25%) in RPBE. In rev-vdW-DF2, all of them were too strong. RPBE's error is mostly that of NH₃ and two alkanes, which it binds too weakly or not at all. In rev-vdW-DF2, 7 differences between them of over 0.2 eV (0.61 on average) were 25% off, and 100% had the right sign. So rev-vdW-DF2 missed our pass mark (0.2 eV and 25%, with differences under 50% off and 85% right in sign). Trends between faces are barely tested. No measured case had a halogen, a precursor or a large ligand, or was on Mo or a compound.", "No measured case had B, Si, P, a bare cluster or a C–C scission, and the error in an energy of formation grows with each atom.", "That check is of clean faces. Among spectators only two values were checked, water's binding among O on Ru and CO's barrier to burning among O on Rh (with 0.44 of a layer, against the measured 0.5), and the mean absolute error was 0.18 eV (20% of the mean size) in rev-vdW-DF2, 0.33 (37%) in r²SCAN+rVV10, 0.18 (21%) in optB88-vdW and 0.27 (30%) in RPBE. These are too few for a pass.", "A lower arrangement may exist. A fragment that is no step's reactant has seldom had such a start.", "Of 161 random states and tops on covered faces, a search twice as long from another seed found one lower by over 0.1 eV for 29 (18%), by 1.12 eV at most, and only a higher one for 25. It found one for 1 of the 2 that had none.", "In 14 random cases with no spin in the narrower cells, VASP's r²SCAN+rVV10 gave the saddles' heights over their two ends within 0.008 eV of this program's on average (1.0% of their mean size), and 0.04 eV at worst."], "search": "The learned potential PET-MAD relaxed 32 starts. Another learned potential relaxed the lowest again, with more starts. DFT relaxed 4 of the proposed structures.", "reaction": "BH3(g) → B* + 1.5 H2(g)", "its_energy_eV": {"covered": {"rev-vdW-DF2": -1.28, "r²SCAN+rVV10": -1.36, "optB88-vdW": -1.06, "RPBE": -1.05, "range": "0.31 eV, 26% of their mean size (0.30 eV without RPBE)", "signs": "agree"}, "clean": {"rev-vdW-DF2": -2.14, "r²SCAN+rVV10": -2.36, "optB88-vdW": -1.91, "RPBE": -1.82}}, "rise_from_the_clean_face_eV": {"rev-vdW-DF2": 0.85, "r²SCAN+rVV10": 1.0, "optB88-vdW": 0.85, "RPBE": 0.77, "range": "0.23 eV, 27% of their mean size (0.15 eV without RPBE)", "signs": "agree"}, "in_rev-vdW-DF2": {"bonded": "B to 2 B and 4 Rh", "bonded_on_the_clean_face": "B to 5 Rh", "bonds_to_the_slab_Å": {"B1–B(l)": [1.71, 1.73], "B1–Rh(s)": [2.09, 2.1, 2.17, 2.22]}, "bader_charge_e": -0.01, "work_function_eV": {"the_layer_alone": 5.22, "with_it": 5.25}, "structure_Å": "B1 0.00 0.00 -0.20; Rh(s) 0.00 -0.02 -2.42; Rh(s) 1.30 1.62 -0.56; Rh(s) 1.77 -1.06 -0.51; Rh(s) -2.09 -0.39 -0.63; B(l) -0.33 -1.59 -0.79; B(l) -0.87 1.38 -0.71"}, "notes": ["Some of the clean face's values are from a cell of another width."], "run_times": ["a search for a fragment's layers with the learned potential PET-MAD (162 atoms): 10,032 s on 16 vCPUs (AMD EPYC).", "anneals by molecular dynamics, and relaxations with a learned potential, and not DFT (140 atoms): 76 s on one shared H100.", "relaxations with a learned potential, and not DFT, 2 runs (140 to 141 atoms): 1 to 7 s each on one shared H100.", "rev-vdW-DF2 relaxation of a slab in our DFT code, 9 runs (140 to 141 atoms): 194 to 814 s each on 16 vCPUs (AMD EPYC, Intel Xeon).", "rev-vdW-DF2 single point on a slab in our DFT code, with a search for lower electronic states, 4 runs (140 to 141 atoms): 70 to 1,140 s each on 16 vCPUs (AMD EPYC, Intel Xeon).", "a search for a fragment's poses with the learned potential PET-MAD (141 atoms): 207 s on 16 vCPUs (Intel Xeon).", "r²SCAN+rVV10 single point on a slab in our DFT code, with a search for lower electronic states, 2 runs (140 to 141 atoms): 713 to 1,190 s each on 16 vCPUs (Intel Xeon).", "optB88-vdW single point on a slab in our DFT code, with a search for lower electronic states, 2 runs (140 to 141 atoms): 177 to 185 s each on 16 vCPUs (Intel Xeon).", "RPBE single point on a slab in our DFT code, with a search for lower electronic states, 2 runs (140 to 141 atoms): 69 to 85 s each on 16 vCPUs (AMD EPYC, Intel Xeon).", "rev-vdW-DF2 force constants of an adsorbate by finite differences in our DFT code (141 atoms): 396 s on 16 vCPUs (Intel Xeon)."]}